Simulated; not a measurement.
{"formula": "Ta3GeB", "space_group": "Cmcm", "property": "relaxed structure and formation energy", "method": {"name": "r²SCAN", "program": "our DFT code", "known_error": "On alloys and other crystals with few anions or none in our tests, it missed measured formation enthalpies by 0.05 eV per atom and volumes by 1.5% on average. Its competing phases and elements may have used any of our builds. Put on one zero, their energies agreed within 0.13 meV per atom in nine of ten, but about one magnetic run in fifty ended in another state."}, "notes": ["A learned potential took the relaxation's first steps, and DFT finished it. No distortion of lower symmetry was looked for, except any that an order of spins or orbitals brings, so the crystal may be unstable against one.", "The values with spin–orbit coupling rest on a further run, with no atom moved. All the others leave it out. In our tests on six compounds, our DFT code and VASP differed by 0.01 eV per atom on average in the coupling's effect on the formation energy.", "The hull is built from a list of measured and predicted phases of these elements, in the same method. Most of those were relaxed by a learned potential and then loosely by DFT, which in a few left the potential's cell as it was.", "In our tests the cohesive energies of 22 transition metals missed by 0.4 eV per atom on average, and a compound carries its elements' errors in proportion.", "The states at the Fermi level are averaged over about 0.1 eV.", "A label such as Ta1 counts that element's sites, in the structure's order.", "The formation energy is relative to bcc Ta, diamond Ge and α-rhombohedral B.", "Our list of phases has no other structure of this formula, so none was compared."], "values": {"formation_energy_eV_per_atom": -0.549, "energy_above_hull_meV_per_atom": 61, "cohesive_energy_eV_per_atom": 7.34, "band_gap_eV": 0.0, "states_at_fermi_level_per_eV_per_atom": 0.26, "unenhanced_sommerfeld_coefficient_mJ_per_K2_per_mol_of_atoms": 0.6, "density_g_per_cm3": 13.88, "volume_Å3_per_atom": 14.99, "magnetic_order": "none", "formation_energy_with_spin_orbit_eV_per_atom": -0.562, "band_gap_with_spin_orbit_eV": 0.0, "states_at_fermi_level_with_spin_orbit_per_eV_per_atom": 0.19, "dimensions_of_bonding": 3, "is_polar": false, "nearest_neighbours_Å": {"Ta–B": 2.19, "Ta–Ge": 2.63}, "neighbours": {"Ta1": "2 B at 2.19 Å (151° apart), 3 Ge (2 at 2.63 and 1 at 3.20 Å) and 10 Ta (4 at 3.07, 4 at 3.23 and 2 at 3.40 Å)", "Ta2": "2 B at 2.27 Å (97° apart), 3 Ge (2 at 2.66 and 1 at 2.83 Å) and 10 Ta at 3.02 to 3.40 Å", "Ge": "9 Ta (8 at 2.63 to 2.83 and 1 at 3.20 Å)", "B": "6 Ta (2 at 2.19 and 4 at 2.27 Å) [BTa₆ octahedron, angles 83 to 97°]"}, "shortest_distances_of_other_pairs_Å": {"Ge–Ge": 3.4}, "lowest_mixture_of_other_formulas": [{"formula": "Ta5GeB2", "space_group": "I4/mcm", "share_of_atoms": 0.533, "formation_energy_eV_per_atom": -0.659, "structure_is_from": "the Materials Project"}, {"formula": "Ta10Ge6B", "space_group": "P-31m", "share_of_atoms": 0.378, "formation_energy_eV_per_atom": -0.477, "structure_is_by_analogy": true}, {"formula": "TaB", "space_group": "Cmcm", "share_of_atoms": 0.089, "formation_energy_eV_per_atom": -0.884, "structure_is_from": "the Materials Project"}], "energy_above_that_mixture_meV_per_atom": 61}, "structure": {"cell": {"a": 3.398, "b": 10.415, "c": 8.471}, "sites": [["Ta", "4c", 0, 0.0518, 0.25], ["Ta", "8f", 0, 0.363, 0.0575], ["Ge", "4c", 0, 0.7442, 0.25], ["B", "4a", 0, 0, 0]], "relaxed_in": "r²SCAN", "before_relaxation": {"source": "a calculated one from the Open Quantum Materials Database", "space_group": "Cmcm", "cell": {"a": 3.403, "b": 10.525, "c": 8.499}, "sites": [["Ta", "4c", 0, 0.053, 0.25], ["Ta", "8f", 0, 0.3639, 0.0568], ["Ge", "4c", 0, 0.7446, 0.25], ["B", "4a", 0, 0, 0]]}}, "notes_on_the_results": {"notes": ["No lower state came from starting with parallel spins.", "Its electrons could fill whole bands, but these overlap the next by at least 0.75 eV."]}, "run_times": {"relaxation_and_ground_state": ["The learned potential PET-MAD, first guess at the structure, which DFT may not use (10 atoms): 14 s on 4 vCPUs (AMD EPYC).", "Our DFT code, r²SCAN single point, 5 runs (10 atoms): from 10 s (80 k-points, spin-polarised) to 20 s (240 k-points, spin-polarised, light settings) on 4 vCPUs (AMD EPYC), summing to 75 s.", "Our DFT code, r²SCAN relaxation, 2 runs (10 atoms): 13 s (288 k-points, 6 steps) and 17 s (576 k-points, 4 steps) on 16 vCPUs (AMD EPYC).", "Our DFT code, r²SCAN single point with band energies, 2 runs (10 atoms, 288 k-points): 8 s (bands at 274 k-points) and 15 s (bands at 828 k-points) on 16 vCPUs (AMD EPYC).", "Our DFT code, r²SCAN single point with band energies, 2 runs (10 atoms, 288 k-points): 9 s (bands at 22 k-points) and 10 s (bands at 35 k-points) on 4 vCPUs (AMD EPYC).", "Our DFT code, r²SCAN single point with density of states (10 atoms, 144 k-points, 1,152-point k-mesh for the density of states): 9 s on 16 vCPUs (AMD EPYC).", "Our DFT code, r²SCAN+SOC single point with density of states (10 atoms, 144 k-points, 1,152-point k-mesh for the density of states): 23 s on 16 vCPUs (Intel Xeon).", "Together these used 30 vCPU-minutes."]}}